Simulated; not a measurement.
{"property": "capture of carriers at a defect's level", "host": "β-Ga₂O₃", "formula": "Ga2O3", "space_group": "C2/m", "defect": "N on a site of O next to an interstitial Li", "symbol": "N_O–Li_i", "level": "(+2/+1)", "lies_on": "site 3 of O's 3 kinds (3 Ga at a mean 1.87 Å in the crystal)", "series": ["Capture at the levels of N_O–Li_i in β-Ga₂O₃", "Capture at the (+2/+1) level of N_O in β-Ga₂O₃, alone and with a neighbouring defect", "Capture at the (+2/+1) level of Li_i in β-Ga₂O₃, alone and with a neighbouring defect"], "method": "Every value is calculated by DFT, and not measured, in our plane-wave PAW DFT code. Each is under its method's name: the screened hybrid HSE06; DD-r²SCAN, which is r²SCAN with a share of 1/ε∞ = 0.265 of unscreened exact exchange; the middle-range hybrid HISS; or plain r²SCAN, whose gap is too narrow. The cell has 170 sites, on r²SCAN's lattice, with one mean-value k-point and smooth cutoffs centred on 510 eV (HSE06 and HISS) and 540 eV (DD-r²SCAN and r²SCAN). Each charge's start came from a search of many sites, shapes and spins in r²SCAN and HSE06, on an earlier build. HSE06 relaxed those starts. To find two states that a downhill path joins, one charge's structure is then given the other charge and relaxed. Each method relaxed both states at those spins, and followed each along the line through the minima, with closed shells kept unpolarised. Lower electronic states were searched for at both minima's structures, and not at the other points. The points take a looser SCF tolerance than the default, which moved a test's energy by under 0.2 meV. Where the carrier leaves its orbital on the defect, the difference of the two curves is extended as a straight line. Levels have Kumagai and Oba's correction (Phys. Rev. B 89, 195205), and count from that method's own band edges. The ions beyond the cell are added, as a second vibration that a point charge displaces, to the relaxation energies, Huang–Rhys factors, light, barriers and cross-sections. Cross-sections follow Alkauskas, Yan and Van de Walle (Phys. Rev. B 90, 075202), on each method's anharmonic curves. All take HSE06's electron–phonon coupling with the bands within 26 meV of the edge, uncorrected for the cell's charge, and a point charge's Sommerfeld factor at HSE06's harmonic mean mass. That analysis is by our own code. There is no spin–orbit coupling, dispersion term, vibrational entropy or narrowing of the gap by vibrations.", "lab_check": {"result": "This kind missed most of the marks that were set before it was compared with measurements. Only its levels passed. The figures are HSE06's, mostly for Si, Ge and GaN, and no gate oxide or silicon nitride was checked.", "levels": "Passed in HSE06 and DD-r²SCAN, and missed in the other two. 55 of 57 were found, and missed by 0.13 eV on average (10% of the gap), and by up to 0.67. DD-r²SCAN's missed by 0.13, HISS's by 0.18 and r²SCAN's by 0.28. Differences within a host missed by 0.14 eV, which is 90% of their mean size, though those over 0.2 eV had the right sign in 93% of pairs. The only three in oxides (Ga₂O₃ and ZnO) were all about 0.4 eV too shallow (34 to 71% of their depth). HSE06's gaps of GaN and AlN are 8% too narrow, and the other hybrids' 5 to 16% too wide. Oxides' gaps may be further off.", "relaxation_energies": "Missed. 20 were too large by 0.17 eV on average (53% of the measured mean), as an offset and not a factor, and the other hybrids' were larger still. In GaN about 0.07 eV of that comes from how the measured ones are defined. Changes within a host were good to 28%, and those over 0.1 eV had the right sign in 96% of pairs. Ten phonon energies were 37% too low, largely as they leave out the ions beyond the cell.", "light": "Missed. All 16 energies were too low, by 0.45 eV on average (17%; DD-r²SCAN's missed by 12% and HISS's by 11%) and by up to 1.3 in ZnO, though changes over 0.2 eV within a host all had the right sign. Ten widths in GaN were within 11% on average, but their order was unreliable.", "cross_sections": "Missed badly. 30 of 44 got a value. The 16 that release under three times their relaxation energy were off by a median factor of 10, and by up to 10⁵. The other 14 were off by a median factor of about 6,000, and by up to 10¹⁰ or more, nearly all too low, as were all 7 at attractive centres.", "barriers": "Missed. The cross-sections' own had a value for only 11, which missed by 0.02 eV on average, or as much as their size. Of the 16 classical barriers on the curves, 8 were under 0.1 eV, and the rest were 0.12 to 2.3 eV. So a high barrier or a small cross-section here doesn't show that the real capture is slow."}, "known_error": "A random sample, of 69 levels of 25 defects, was repeated in HSE06 in a cell about twice as large, at one k-point. In gaps over 2 eV the levels moved by 0.3% of the gap on average, the relaxation energies by 1.5% of their mean and the barriers by 5% of theirs. In narrower gaps those were 1.3%, 7% and 27%, the last mostly in a few cases. Cross-sections typically moved under twofold, but at worst by over 10⁵ (in Ge). By the later, fuller set of those repeats, about one in nine distances between the minima, and one in seven Huang–Rhys factors, moved by 10% or more. Searching 26 crossings in all coordinates changed their barriers by about 20% of their mean, and lowered 5 by over 0.1 eV. In a small cell, VASP's HSE06 repeated 172 sums of the two relaxation energies to 0.3% of their mean in the wider gaps, and to 0.5% in the narrower. In one more it ended in another electronic state, and was 55% higher. A barrier that rests on an extended curve is rough. Searching 61 defects again, with three times the random moves, found a lower state at 7 of their 183 stable charges (4%).", "definitions": "Q is the mass-weighted distance along the straight line from the higher charge's minimum (x = 0) to the lower's (x = 1). A charge's relaxation energy is its energy at the other's structure above its own minimum. Its phonon energy is from the cell's curvature along Q about that minimum, and its Huang–Rhys factor counts the phonons in its relaxation. A barrier on the curves is the least classical energy at which the two states meet, with the carrier at its band's edge. Tunnelling or a crossing off the line can make a real activation energy far lower, and a repulsive centre's field adds to it. Marcus's is (released − λ)²/4λ, for the mean relaxation energy λ, where the two are within twofold. A capture is inverted if it releases more than the final charge's relaxation energy. Light's energies are vertical ones, between the level and that band's edge. They're given where they lie in the gap and both charges keep the carrier on the defect, and don't show that it glows. A width is at half height, for a Gaussian. It takes one vibration along the line for all those in the cell, and so is narrower than they would give wherever soft and stiff ones both take part. A cross-section is for direct capture by many phonons alone, into one final structure, and is the coefficient over √(3kT/m), with the density-of-states mass. It leaves out capture through excited or hydrogen-like states, other vibrations, Auger capture and light, so a real one can be far larger. The carrier is taken to be in its band, though many oxides trap holes by themselves. A host's atom between the sites, with an empty site beside it, has sometimes just swung aside by about 1 Å, with its bonds whole. A small v is a vacancy.", "notes_with_values_in_HSE06_unless_they_name_another_method": ["In this host HSE06 traps a hole with no defect, about 0.24 eV from its band's edge. So a defect binds one only by as much as its level is deeper than that.", "Some of these results are doubtful; see the notes after them."], "band_gap_eV": {"HSE06": 4.21, "DD-r²SCAN": 5.54, "HISS": 5.39, "r²SCAN": 3.02}, "level_above_valence_band_eV": {"HSE06": 1.42, "DD-r²SCAN": 1.82, "HISS": 1.91, "r²SCAN": 0.35}, "distance_between_the_minima_u½Å": {"HSE06": 4.21, "DD-r²SCAN": 4.23, "HISS": 4.33, "r²SCAN": 4.04}, "longest_move_of_an_atom_Å": {"HSE06": 0.58, "DD-r²SCAN": 0.58, "HISS": 0.59, "r²SCAN": 0.56}, "part_of_each_relaxation_energy_from_ions_beyond_the_cell_eV": 0.3, "states": [{"charge": 2, "net_spin_μB": 0, "structure_in_HSE06": "One Li lies between the sites, with 4 O at 1.74 to 2.28 Å and 2 Ga at 2.32 to 2.40 Å. One N lies 0.64 Å from a 3-fold site of O, with 1 O at 1.51 Å and 3 Ga at 1.95 to 2.04 Å. Those two atoms are 3.26 Å apart.", "relaxation_is_a_rough_one_from_an_extended_curve_in": "r²SCAN", "relaxation_energy_eV": {"HSE06": 2.39, "DD-r²SCAN": 2.51, "HISS": 2.81, "r²SCAN": 1.62}, "phonon_energy_meV": {"HSE06": 82, "DD-r²SCAN": 81, "HISS": 87, "r²SCAN": 72}, "Huang_Rhys_factor": {"HSE06": 29.0, "DD-r²SCAN": 31.0, "HISS": 32.0, "r²SCAN": 22.0}}, {"charge": 1, "net_spin_μB": 1, "structure_in_HSE06": "One Li lies between the sites, with 3 O at 1.73 to 1.84 Å and 4 Ga at 2.33 to 2.56 Å. One N lies on a 3-fold site of O, with 3 Ga at 1.88 to 1.95 Å. Those two atoms are 2.93 Å apart.", "relaxation_is_a_rough_one_from_an_extended_curve_in": "HSE06, DD-r²SCAN, HISS and r²SCAN", "relaxation_energy_eV": {"HSE06": 4.04, "DD-r²SCAN": 4.42, "HISS": 4.71, "r²SCAN": 3.63}, "phonon_energy_meV": {"HSE06": 34, "DD-r²SCAN": 36, "HISS": 36, "r²SCAN": 33}, "Huang_Rhys_factor": {"HSE06": 110.0, "DD-r²SCAN": 120.0, "HISS": 130.0, "r²SCAN": 100.0}}], "electron_capture": {"reaction": "N_O–Li_i(+2) + e⁻ → N_O–Li_i(+1)", "centre": "attractive", "energy_released_eV": {"HSE06": 2.78, "DD-r²SCAN": 3.72, "HISS": 3.48, "r²SCAN": 2.67}, "barrier_rests_on_an_extended_curve_in": "HSE06, DD-r²SCAN, HISS and r²SCAN", "barrier_on_the_curves_eV": {"HSE06": "0.0 to 0.1, by where the extension begins", "DD-r²SCAN": 0.04, "HISS": "0.0 to 0.1, by where the extension begins", "r²SCAN": 0.09}, "Marcus's_barrier_eV": {"HSE06": 0.01, "DD-r²SCAN": 0.0, "HISS": 0.01}, "no_cross_section": "No usable electron–phonon coupling was obtained."}, "hole_capture": {"reaction": "N_O–Li_i(+1) + h⁺ → N_O–Li_i(+2)", "centre": "repulsive", "energy_released_eV": {"HSE06": 1.42, "DD-r²SCAN": 1.82, "HISS": 1.91, "r²SCAN": 0.35}, "Marcus's_barrier_eV": {"HSE06": 0.25, "DD-r²SCAN": 0.19, "HISS": 0.23}, "no_cross_section": "No usable electron–phonon coupling was obtained."}, "agreement_between_methods": {"the_level_lies": {"in the gap's lower half": "HSE06, DD-r²SCAN, HISS and r²SCAN"}, "the_lower_barrier_on_the_curves_is": {"the electron's": "DD-r²SCAN and r²SCAN"}, "the_electron's_capture_is": {"not inverted": "HSE06, DD-r²SCAN, HISS and r²SCAN"}, "the_hole's_capture_is": {"not inverted": "HSE06, DD-r²SCAN, HISS and r²SCAN"}, "range_of_λ_among_the_hybrids_as_percent_of_its_mean": 16}, "atoms_in_HSE06": {"orbital_that_takes_the_carrier": "By Löwdin's projections at x = 0.4 and one k-point, which can make like atoms differ, it has 57% on N1 (mostly p) and 27% on O1 (mostly p), and 1% on the half of the atoms that is furthest from the defect.", "bonds_and_near_distances_that_change_most_Å_from_+2_to_+1": ["O1–N1 1.506 → 2.651", "Ga8–O1 2.269 → 1.958", "O1–Ga7 2.031 → 1.850", "Ga6–O1 2.024 → 1.850", "Ga3–N1 2.040 → 1.952", "Ga8–O6 1.933 → 2.019"], "columns": "atom | place at x = 0, in Å from the defect's middle | move to x = 1, in Å | moments at x = 0 and 1, in μB | Bader charges likewise", "nearest_atoms": ["Li1 | -1.20 0.00 -1.10 | 0.03 0.00 0.04 | 0.00 0.00 | 0.87 0.87", "N1 | 1.20 0.00 1.10 | 0.09 0.00 -0.57 | 0.00 0.77 | -0.91 -1.17", "O1 | 0.87 0.00 2.57 | -0.18 0.00 0.54 | 0.00 0.06 | -0.94 -1.32", "O2 | -2.80 0.00 -0.42 | 0.02 0.00 0.00 | 0.00 0.00 | -1.40 -1.40", "O3 | -0.10 1.43 -1.48 | -0.07 0.04 -0.07 | 0.00 0.01 | -1.38 -1.38", "O4 | -0.10 -1.44 -1.49 | -0.07 -0.04 -0.07 | 0.00 0.01 | -1.38 -1.38", "Ga1 | 0.34 1.57 0.32 | -0.01 0.03 -0.07 | 0.00 0.03 | 1.89 1.89", "Ga2 | 0.34 -1.57 0.32 | -0.01 -0.03 -0.07 | 0.00 0.03 | 1.89 1.89", "Ga3 | 3.22 0.00 0.86 | 0.00 0.00 -0.05 | 0.00 0.02 | 2.01 2.01", "O5 | -1.76 -0.01 -3.32 | -0.01 0.01 -0.04 | 0.00 0.00 | -1.36 -1.36", "Ga4 | 0.30 -0.01 -2.88 | -0.02 0.01 -0.01 | 0.00 0.00 | 2.03 2.02", "Ga5 | -3.31 -0.01 -2.24 | 0.02 0.00 0.00 | 0.00 0.00 | 1.95 1.95", "Ga6 | 1.74 -1.59 3.46 | -0.08 0.07 0.04 | 0.00 0.00 | 1.96 1.98", "Ga7 | 1.74 1.59 3.48 | -0.08 -0.07 0.03 | 0.00 0.00 | 1.96 1.98", "Ga8 | -1.39 0.00 2.80 | 0.14 0.00 0.06 | 0.00 0.00 | 2.03 2.05", "O6 | -3.22 0.01 2.18 | 0.07 0.00 0.00 | 0.00 0.00 | -1.35 -1.34"]}, "curves_in_HSE06": {"columns": "x | Q in u½Å | the cell's energy in eV above its own minimum, of N_O–Li_i(+2) | of N_O–Li_i(+1). Brackets mark a point that the curve leaves out, as one charge's electrons are changing their state there or before it, and a dash one that wasn't obtained.", "points": ["-0.32 | -1.34 | 2.678 | (5.531)", "-0.26 | -1.08 | 1.453 | (4.307)", "-0.18 | -0.77 | 0.615 | (3.469)", "-0.15 | -0.63 | 0.372 | (3.224)", "0.00 | 0.00 | 0.000 | (2.832)", "0.20 | 0.84 | 0.314 | 2.179", "0.40 | 1.68 | 0.863 | 1.056", "0.60 | 2.52 | 1.374 | 0.421", "0.80 | 3.36 | 1.776 | 0.099", "1.00 | 4.21 | 2.094 | 0.000", "1.24 | 5.20 | 2.452 | 0.129", "1.51 | 6.35 | (2.971) | 0.593", "1.79 | 7.52 | (3.705) | 1.398", "2.08 | 8.74 | (4.731) | 2.607"]}, "host_crystal": {"primitive_cell_Å": ["0.0000 3.0398 0.0000", "-1.3888 0.0000 5.6410", "6.1283 -1.5199 0.0022"], "supercell_matrix": [[-2, -2, -1], [-4, 1, 0], [1, -1, -2]], "nearest_image_Å": 12.6, "means_over_directions_in_r²SCAN": {"optical_permittivity": 3.78, "static_permittivity": 11.0, "mean_longitudinal_optical_phonon_meV": 80}, "masses_of_one_band_and_valley_in_HSE06": {"electron": {"density_of_states": 0.27, "harmonic_mean": 0.27}, "hole": {"density_of_states": 3.7, "harmonic_mean": 3.6}}}, "notes_on_the_results": {"notes_with_values_in_HSE06_unless_they_name_another_method": ["At the other charge's structure N_O–Li_i(+2) has a lower electronic state than the one whose values are given: by 0.30 eV in HSE06 (net spin 2 μB), 0.44 eV in DD-r²SCAN (net spin 2 μB) and 0.37 eV in HISS (net spin 2 μB).", "In the search for starts this pair at +2 lay above its separated parts at every Fermi level, so there it isn't bound, and would last only while they can't move."]}, "run_times": ["HSE06 relaxation and search for lower electronic states in our DFT code, 3 runs (171 atoms): 25 to 37 s each on one H100.", "HSE06 in our DFT code: both charges' relaxations, the points of both curves, and the searches for lower electronic states (171 atoms): 273 s on one H100.", "HSE06 relaxation of the perfect supercell, and band edges in the primitive cell, in our DFT code (170 atoms): 19 s on one H200.", "DD-r²SCAN in our DFT code: both charges' relaxations, the points of both curves, and the searches for lower electronic states (171 atoms): 452 s on one H100.", "DD-r²SCAN relaxation of the perfect supercell, and band edges in the primitive cell, in our DFT code (170 atoms): 17 s on one H200.", "HISS in our DFT code: both charges' relaxations, the points of both curves, and the searches for lower electronic states (171 atoms): 357 s on one H100.", "HISS relaxation of the perfect supercell, and band edges in the primitive cell, in our DFT code (170 atoms): 51 s on one H200.", "r²SCAN in our DFT code: both charges' relaxations, the points of both curves, and the searches for lower electronic states (171 atoms): 1,222 s on 32 vCPUs (AMD EPYC 9755).", "r²SCAN relaxation of the perfect supercell, and band edges in the primitive cell, in our DFT code (170 atoms): 20 s on 32 vCPUs (AMD EPYC)."]}